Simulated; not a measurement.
{"film": "hydrogenated amorphous silicon carbonitride (SiCN:H) with 21% H", "guest": "Ti", "charge": "0", "method": "Plane-wave PAW DFT in our DFT code, at Γ, in fixed periodic cells with one added atom of the guest. Many starts were proposed by a learned potential, and r²SCAN found every structure here, with a cutoff of 330 eV, coarse grids and a held total spin. Energies are single points at those structures, with a free spin and the program's search for lower electronic states, in r²SCAN, r²SCAN+rVV10 and PBEsol at 570 eV, and in HSE06 and DD-PBE0 at 510 eV. (The cutoffs are smooth, and the program's warnings quote their upper ends, 10% higher.) Another method may prefer another site, spin or path than r²SCAN's. DD-PBE0 is PBE0 with 1/ε∞ of exact exchange, here 0.23. A full shell with a wide gap was tested for a magnetic state only in r²SCAN. There is no spin–orbit coupling, and no thermal or zero-point term. A cell's highest filled and lowest empty Kohn–Sham levels are given where they lie at the guest, shifted for its images, which can put them outside the gap.", "cells": "The film is modelled by 5 periodic cells, with no surface, which were chosen from 12 for a low energy and a wide gap. Each was built from chosen groups, with no dangling bond, by Wooten, Winer and Weaire's bond switching on our own rough springs, at a chosen 2.35 g/cm³, so its chemistry is assumed, and a deposited film has more defects. The learned potential PET-MAD-S 1.6 then relaxed each, with or without a brief anneal, and kept whichever of 60 or more local disturbances lowered it, and r²SCAN+rVV10 relaxed it to zero stress. This record uses 2 of them. Once relaxed, the first has one twofold N.", "check_against_measurements": "This film and charge haven't been checked. In the method's main check, which it missed, singly charged ions' barriers in SiO₂ and As₂Se₃ were about a quarter too low. Six looser comparisons were from 56% too low to 31% too high, and four disputed or doubtful measurements were missed by factors of 2 to 9.", "known_errors": "Cells' barriers scatter by a median 21% of their mean. A missed chain leaves a barrier too high, and a missed site too low. Searched twice as hard from another seed, 11 barriers under 2.8 eV moved by a mean of 7% (37% at worst). Higher ones are usually too high: 11 moved by a mean of 12% (39% at worst), mostly downwards. The RPA, at r²SCAN's structures, differed from 113 full shells' barriers by a mean of 4%, and VASP's r²SCAN from 14 barriers by 1%. In cells four times as large, 9 barriers at charge +1 moved by a mean of 1.4%, and 3 other saddles weren't found again. Real films have rarer and deeper traps, and other defects, than a few small cells do.", "film_alone": {"atoms_in_a_cell": {"Si": 46, "N": 32, "C": 26, "H": 28}, "density_g_per_cm3": 2.51, "r²SCAN_permittivity_at_Γ_as_a_median_of_three_cells": {"static": 7.48, "optical": 4.29}, "gap_at_Γ_eV": {"r²SCAN": 3.16, "r²SCAN+rVV10": 3.14, "PBEsol": 2.68, "HSE06": 3.91, "DD-PBE0": 4.5}, "flaws_summed_over_these_cells": {"N with 2 bonds": 1, "C with 5 bonds": 1, "Si with 5 bonds": 1, "N with 4 bonds": 1}}, "definitions": "A cell's barrier is the highest top on the lowest chain of hops found that takes the guest from its lowest site to a site at least 10 Å away, and counts from the lowest site. The search, in r²SCAN, pulled the guest from the low sites in many directions, ran elastic bands between some of them, converged the saddles that mattered, and relaxed to both sides of each. The other methods were run only at the first site and r²SCAN's one or two highest tops, so they can miss their own highest. It's that atom's own barrier, with no field and no other defect. The charge is the whole cell's, and the barrier has no correction for its images. The film's strain energy is that of its atoms as they stand, with the guest taken away, over the untouched film. Its lasting change compares the last site with the first, each emptied and relaxed. Two of the film's atoms count as bonded up to 0.33 Å over their covalent radii's sum, unless both are Si, Ge, B or P and they share two or more N, O or C neighbours. A bond is listed as broken or made only if their distance also changes by over 0.5 Å, and a metal's contacts with metals, Si or Ge aren't listed.", "this_charge's_mean_energy_over_the_stablest_at_mid-gap_eV": {"r²SCAN": 0.0, "HSE06": 0.0}, "mean_barrier_eV": {"r²SCAN": 4.24, "r²SCAN+rVV10": 4.21, "PBEsol": 3.73, "HSE06": 4.22, "DD-PBE0": 4.2}, "methods_spread_percent_of_r²SCAN's": 12, "methods_agree_on_the_cells'_order": false, "rates": {"about": "log₁₀ of the rate a second of such a move, from each method's mean barrier, with an assumed prefactor of 10¹³ a second, no field, and the film and the charge unchanged. An error of 0.2 eV is 1.5 powers of ten at 400 °C.", "100 °C": {"r²SCAN": -44.3, "r²SCAN+rVV10": -43.9, "PBEsol": -37.4, "HSE06": -44.0, "DD-PBE0": -43.7, "r²SCAN's_slowest_and_fastest_cells": [-44.5, -44.1]}, "400 °C": {"r²SCAN": -18.7, "r²SCAN+rVV10": -18.5, "PBEsol": -14.9, "HSE06": -18.6, "DD-PBE0": -18.4, "r²SCAN's_slowest_and_fastest_cells": [-18.9, -18.6]}}, "by_cell": {"cell 1": {"search": "6 paths that a learned potential proposed, 591 pulls (270 of them drawing together atoms of the film that had lost a bond) and 15 bands met 317 sites and 56 converged saddles, in 32,298 force calls, of which the last 5,562 gained little or nothing.", "barrier_eV": {"r²SCAN": 4.26, "r²SCAN+rVV10": 4.19, "PBEsol": 3.53, "HSE06": 4.32, "DD-PBE0": 4.3}, "r²SCAN": {"lowest_site": {"film's_bonds_changed": {"broken": {"Si–C": 5, "Si–N": 4, "Si–H": 2, "N–H": 1}, "made": {"Si–N": 6, "Si–C": 2, "Si–H": 3}}, "neighbours_Å": "N 1.90, C 2.03, C 2.13, Si 2.40, N 2.70", "guest's_Bader_charge_e": 1.77, "cell's_moment_μB": 0, "highest_filled_level": {"over_the_film's_valence_edge_eV": 0.27, "share_on_the_guest": 0.25}, "lowest_empty_level": {"over_the_film's_valence_edge_eV": 2.35, "share_on_the_guest": 0.7}, "film's_strain_energy_eV": 2.84, "atoms_within_3.6_Å_of_the_guest_xyz": "N 1.86 -0.36 0.14; C -0.25 1.72 -1.05; C -0.91 0.54 1.85; Si -0.95 -2.06 -0.80; H 2.22 -0.78 -0.71; N -1.21 -2.22 0.94; N -2.17 -0.95 -1.37; Si -1.11 -1.19 2.39; Si 0.81 1.58 -2.57; Si 2.94 0.41 1.20; Si 0.31 1.50 2.84; Si -0.21 3.25 0.23; Si -2.43 1.56 1.60; Si -2.04 2.29 -1.24; C 1.97 0.52 2.80; H 1.68 2.73 1.40; N 2.45 1.56 -1.99"}, "highest_top": {"distance_from_the_lowest_site_Å": 3.5, "film's_bonds_changed_since_then": {"broken": {"Si–N": 2}, "made": {"Si–N": 2, "Si–C": 1}}, "neighbours_Å": "N 1.78, H 2.07, N 2.22, H 2.41, C 2.47, Si 2.48, N 2.54, N 2.68, Si 2.70", "guest's_Bader_charge_e": 1.79, "cell's_moment_μB": 0, "highest_filled_level": {"over_the_film's_valence_edge_eV": -0.0, "share_on_the_guest": 0.03}, "lowest_empty_level": {"over_the_film's_valence_edge_eV": 1.87, "share_on_the_guest": 0.63}, "film's_strain_energy_eV": 6.14, "atoms_within_3.6_Å_of_the_guest_xyz": "N 0.14 -0.72 -1.62; H -0.53 2.00 -0.11; N 1.26 -0.46 1.77; H -0.43 0.07 2.37; C -2.31 -0.87 -0.18; Si 2.13 1.27 0.04; C -1.66 1.88 -0.13; N 0.69 -2.43 0.24; Si -1.57 -1.07 -1.85; N 2.58 -0.21 -0.71; Si -2.38 0.56 1.16; Si 1.55 -1.88 -1.33; Si 0.97 -2.14 1.96; H -0.02 -3.10 -0.04; C -1.38 0.45 2.78; Si -2.40 1.57 -1.92; H -1.89 2.92 0.14; N -1.96 0.25 -2.95"}, "hops": [{"top_eV": 3.88, "neighbours_at_the_top_Å": "N 1.83, N 1.96, C 2.07, H 2.25, N 2.34, Si 2.47", "next_site_eV": 3.52, "neighbours_there_Å": "N 1.83, N 1.96, N 2.11, C 2.18, H 2.20, Si 2.67", "guest_moves_Å": 2.8, "film's_largest_move_Å": 2.8}, {"top_eV": 4.26, "top_is": "the highest point of a pull or a band, as no saddle converged", "neighbours_at_the_top_Å": "N 1.78, H 2.07, N 2.22, H 2.41, C 2.47, Si 2.48, N 2.54, N 2.68, Si 2.70", "next_site_eV": 1.39, "neighbours_there_Å": "N 1.90, N 1.99, N 1.99, N 2.13, Si 2.38", "guest_moves_Å": 1.8, "film's_largest_move_Å": 1.4}, {"top_eV": 2.8, "neighbours_at_the_top_Å": "N 1.88, N 2.05, N 2.17, Si 2.43, N 2.47", "next_site_eV": 1.79, "neighbours_there_Å": "N 1.93, N 2.03, N 2.18, N 2.35, Si 2.48", "guest_moves_Å": 2.0, "film's_largest_move_Å": 2.7, "lesser_sites_passed": 2}, {"top_eV": 2.25, "neighbours_at_the_top_Å": "N 1.92, N 2.01, N 2.38, Si 2.45, C 2.46, N 2.48", "next_site_eV": 1.69, "neighbours_there_Å": "N 1.90, N 2.17, N 2.24, C 2.42, Si 2.43, N 2.49", "guest_moves_Å": 0.6, "film's_largest_move_Å": 1.2}, {"top_eV": 3.15, "neighbours_at_the_top_Å": "N 1.93, N 2.25, C 2.37, Si 2.56", "next_site_eV": 0.99, "neighbours_there_Å": "N 1.94, C 2.07, N 2.07, H 2.17, Si 2.47", "guest_moves_Å": 3.2, "film's_largest_move_Å": 1.0, "lesser_sites_passed": 1}, {"top_eV": 3.18, "top_is": "the highest point of a pull or a band, as no saddle converged", "neighbours_at_the_top_Å": "H 1.93, N 2.00, H 2.03, N 2.29", "next_site_eV": 3.34, "neighbours_there_Å": "H 1.90, N 1.99, C 2.00, N 2.44", "guest_moves_Å": 3.0, "film's_largest_move_Å": 1.3, "lesser_sites_passed": 2}], "film's_bonds_changed_at_the_end": {"broken": {"Si–N": 2, "Si–C": 1}, "made": {"Si–N": 1, "Si–C": 1}}, "lasting_change_in_the_film_eV": -0.66}}, "cell 2": {"search": "10 paths that a learned potential proposed, 614 pulls (252 of them drawing together atoms of the film that had lost a bond) and 21 bands met 365 sites and 77 converged saddles, in 32,627 force calls, of which the last 1,709 gained little or nothing.", "barrier_eV": {"r²SCAN": 4.22, "r²SCAN+rVV10": 4.23, "PBEsol": 3.92, "HSE06": 4.11, "DD-PBE0": 4.11}, "r²SCAN": {"lowest_site": {"film's_bonds_changed": {"broken": {"Si–N": 5, "Si–C": 1}, "made": {"Si–Si": 1, "Si–C": 1}}, "neighbours_Å": "N 1.74, H 1.93, N 1.97, N 2.03, H 2.26", "guest's_Bader_charge_e": 1.98, "cell's_moment_μB": 0, "lowest_empty_level": {"over_the_film's_valence_edge_eV": 2.28, "share_on_the_guest": 0.46}, "film's_strain_energy_eV": 9.2, "atoms_within_3.6_Å_of_the_guest_xyz": "N -0.48 -1.62 -0.39; H 0.41 -0.96 1.62; N 1.89 0.04 -0.53; N -1.45 1.22 -0.72; H 0.60 0.00 -2.18; Si 1.08 -0.06 2.74; H -2.12 0.47 2.01; Si -1.61 0.91 -2.42; C 0.07 0.46 -3.01; Si 2.46 -1.63 -0.82; H -3.13 -0.40 0.43; Si -0.31 -3.27 -0.85; H 0.42 3.29 0.74; H 0.89 -2.19 -2.51; Si -2.89 1.96 -0.14; Si 3.10 0.72 -1.68"}, "highest_top": {"distance_from_the_lowest_site_Å": 3.4, "film's_bonds_changed_since_then": {"broken": {"Si–Si": 1, "Si–C": 2}, "made": {"Si–N": 5, "Si–C": 1}}, "neighbours_Å": "C 2.08, C 2.25, Si 2.37, Si 2.47, N 2.48", "guest's_Bader_charge_e": 1.4, "cell's_moment_μB": 0.0, "guest's_Hirshfeld_moment_μB": 0.04, "highest_filled_level": {"over_the_film's_valence_edge_eV": 1.35, "share_on_the_guest": 0.45}, "lowest_empty_level": {"over_the_film's_valence_edge_eV": 2.42, "share_on_the_guest": 0.65}, "film's_strain_energy_eV": 5.03, "atoms_within_3.6_Å_of_the_guest_xyz": "C -1.39 -0.77 1.33; C 0.83 -0.48 -2.03; H -0.56 -1.33 1.83; Si 0.38 2.14 0.93; Si 1.75 1.30 -1.16; N 2.09 1.22 0.55; H -1.98 -1.51 0.78; N -1.69 1.56 -1.95; Si -0.70 -1.61 -2.56; N -2.29 -1.06 -2.04; H 0.29 3.09 -0.97; N -1.04 3.17 0.16; H 1.02 0.76 3.13; C 0.91 2.78 -1.83; Si 3.35 0.24 1.26"}, "hops": [{"top_eV": 3.19, "neighbours_at_the_top_Å": "N 1.87, N 1.87, H 2.10, C 2.33, H 2.46, H 2.49", "next_site_eV": 1.0, "neighbours_there_Å": "H 1.76, N 1.93, N 1.98, C 2.25, C 2.52", "guest_moves_Å": 2.5, "film's_largest_move_Å": 2.2, "lesser_sites_passed": 6}, {"top_eV": 4.22, "neighbours_at_the_top_Å": "C 2.08, C 2.25, Si 2.37, Si 2.47, N 2.48", "next_site_eV": 2.13, "neighbours_there_Å": "C 2.09, N 2.14, H 2.28, N 2.33, Si 2.38, C 2.53, Si 2.62", "guest_moves_Å": 2.2, "film's_largest_move_Å": 1.6, "lesser_sites_passed": 3}, {"top_eV": 4.22, "neighbours_at_the_top_Å": "C 2.12, N 2.33, N 2.44, Si 2.45, N 2.50, Si 2.53, Si 3.18", "next_site_eV": 1.87, "neighbours_there_Å": "C 2.10, N 2.18, N 2.28, N 2.29, Si 2.59", "guest_moves_Å": 3.8, "film's_largest_move_Å": 3.5, "lesser_sites_passed": 2}, {"top_eV": 3.63, "neighbours_at_the_top_Å": "H 1.77, N 2.24, N 2.43, N 2.44, Si 2.47", "next_site_eV": 2.19, "neighbours_there_Å": "H 1.77, C 2.19, N 2.30, N 2.33, N 2.34, C 2.42, Si 2.57", "guest_moves_Å": 0.3, "film's_largest_move_Å": 4.5, "lesser_sites_passed": 2}, {"top_eV": 3.6, "neighbours_at_the_top_Å": "H 1.69, C 2.17, N 2.20, C 2.33, Si 2.33, C 2.57", "next_site_eV": 1.5, "neighbours_there_Å": "N 1.88, C 1.92, C 2.05, N 2.36, Si 2.45", "guest_moves_Å": 2.8, "film's_largest_move_Å": 2.6, "lesser_sites_passed": 6}, {"top_eV": 3.22, "top_is": "the highest point of a pull or a band, as no saddle converged", "neighbours_at_the_top_Å": "N 1.85, C 1.97, C 2.31, Si 2.36, N 2.40", "next_site_eV": 0.43, "neighbours_there_Å": "H 1.85, N 2.04, N 2.13, N 2.17, Si 2.65, N 2.67, Si 2.81, C 2.81", "guest_moves_Å": 1.9, "film's_largest_move_Å": 3.0}], "film's_bonds_changed_at_the_end": {"broken": {"Si–C": 3, "Si–Si": 1}, "made": {"Si–Si": 1, "Si–N": 2, "Si–C": 1}}, "lasting_change_in_the_film_eV": -0.77}}}, "doubts": ["Some of these results are doubtful; see the notes after them."], "notes_on_the_results": {"doubts": ["The highest top in cell 1 is the highest point of a pull or a band, as no saddle converged, so it's rough.", "At the lowest site in cell 1, the guest binds to or undoes a flaw of the cell's own (C with 5 bonds, N with 2 bonds), which may hold some of the charge, and may be rarer in a real film.", "At the highest top in cell 2, the state in HSE06 and DD-PBE0 has a moment of about 2 μB, but the structure was found with 0.", "At the lowest site in cell 2, the guest binds to or undoes a flaw of the cell's own (Si with 5 bonds), which may hold some of the charge, and may be rarer in a real film.", "The search in cell 2 was still finding lower chains or sites near its end."]}, "run_times": ["further relaxations at one charge, in r²SCAN at the searches' cutoff, in our DFT code, 2 runs (133 atoms): 70 to 125 s each on one H100.", "a stretch of the search for hops, in r²SCAN at the searches' cutoff, in our DFT code, 4 runs (133 atoms): 415 to 3,310 s each on one H100.", "searches for saddles and their ends with a learned potential, and not DFT, 4 runs (133 atoms): 669 to 730 s each on one shared H100.", "saddles from proposed paths, in r²SCAN at the searches' cutoff, in our DFT code, 2 runs (133 atoms): 274 to 322 s each on one H100.", "single points in r²SCAN, with the search for lower states, in our DFT code, 8 runs (132 to 133 atoms): 123 to 1,301 s each on 8 vCPUs (AMD EPYC 9755).", "single points in r²SCAN, then r²SCAN+rVV10, then PBEsol, with the search for lower states, in our DFT code, 5 runs (133 atoms): 173 to 578 s each on 8 vCPUs (AMD EPYC 9755).", "single points in HSE06, then DD-PBE0, with the search for lower states, in our DFT code, 5 runs (133 atoms): 32 to 49 s each on one H100.", "relaxations of the film with the guest taken out, in r²SCAN at the searches' cutoff, in our DFT code, 2 runs (132 atoms): 295 to 435 s each on 4 vCPUs (AMD EPYC 9755).", "bands that could complete a lower chain, in r²SCAN at the searches' cutoff, in our DFT code (133 atoms): 77 s on one H100."]}